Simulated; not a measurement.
{"formula": "Sr2Sb2O7", "space_group": "Imma", "property": "electric field gradients and quadrupole couplings", "method": {"name": "r²SCAN", "program": "dft", "known_error": "In our tests on 74 crystals, 83 quadrupole couplings of various elements lay typically 10% from the measured ones, and within 25% four times in five, though small ones can be far off."}, "notes": ["The gradients are for atoms at rest. Vzz is the tensor's principal value of largest size. A coupling is the size of eQVzz/h, for the isotope's tabulated quadrupole moment Q (Stone, IAEA, INDC(NDS)-0833, 2021). A site's number counts its element's sites in the structure's order.", "Spin–orbit coupling is left out, which can move the gradients at and beside Sb. In our tests it moved some heavy elements' by next to nothing, and Bi's in Bi₂Se₃ by over half.", "The remaining notes are on the crystal's structure and ground state.", "The gap in r²SCAN is typically 20 to 30% too narrow, by our tests."], "caution": "Some of these results are doubtful; see the notes after them.", "values": {"sites": {"Sr1": {"Vzz_1e21_V_per_m2": 9.88, "asymmetry": 0.91, "isotope": "87Sr", "quadrupole_coupling_size_MHz": 72.8, "highest_NQR_line_MHz": 11.3}, "Sr2": {"Vzz_1e21_V_per_m2": 12.7, "asymmetry": 0.28, "isotope": "87Sr", "quadrupole_coupling_size_MHz": 93.5, "highest_NQR_line_MHz": 15.5}, "Sb1": {"Vzz_1e21_V_per_m2": -19.9, "asymmetry": 0.04, "Vzz_axis": "towards a neighbouring O", "isotope": "121Sb", "quadrupole_coupling_size_MHz": 261, "highest_NQR_line_MHz": 78.4}, "Sb2": {"Vzz_1e21_V_per_m2": 5.81, "asymmetry": 0.15, "Vzz_axis": "towards a neighbouring O", "isotope": "121Sb", "quadrupole_coupling_size_MHz": 76.3, "highest_NQR_line_MHz": 22.8}, "O1": {"Vzz_1e21_V_per_m2": 10.2, "asymmetry": 0.51, "isotope": "17O", "quadrupole_coupling_size_MHz": 6.34, "highest_NQR_line_MHz": 1.82}, "O2": {"Vzz_1e21_V_per_m2": 10.8, "asymmetry": 0.07, "isotope": "17O", "quadrupole_coupling_size_MHz": 6.69, "highest_NQR_line_MHz": 2.0}, "O3": {"Vzz_1e21_V_per_m2": 10.7, "asymmetry": 0.65, "isotope": "17O", "quadrupole_coupling_size_MHz": 6.62, "highest_NQR_line_MHz": 1.86}}}, "structure": {"cell": {"a": 7.483, "b": 10.4, "c": 7.714}, "sites": [["Sr", "4a", 0, 0, 0], ["Sr", "4c", 0.25, 0.25, 0.25], ["Sb", "4b", 0, 0, 0.5], ["Sb", "4d", 0.25, 0.25, 0.75], ["O", "4e", 0, 0.25, 0.8467], ["O", "8h", 0, 0.0912, 0.2819], ["O", "16j", 0.203, 0.1188, 0.5695]], "relaxed_in": "r²SCAN", "starting_structure": "a calculated one from the Materials Project"}, "ground_state": {"method": "r²SCAN", "program": "dft", "energy_above_hull_meV_per_atom": 0, "magnetic_order": "none"}, "notes_on_the_results": {"notes": ["By Löwdin's projections, Sb1's p orbital along the axis of Vzz holds 0.59 electrons, and the two across it 0.58 each on average; Sb2's p orbital along the axis of Vzz holds 0.58 electrons, and the two across it 0.59 each on average. These counts move charge from anions to cations, so they compare only between sites with like neighbours, and to about 0.03 electron. So small an imbalance says little about the gradient.", "Where the asymmetry is near 1, Vzz's sign and axis say little."]}, "run_times": {"this_property": ["r²SCAN single point with electric field gradients (22 atoms, 5×5×5 k-mesh): 12 s on 4 vCPUs (AMD EPYC).", "r²SCAN single point (22 atoms, 5×5×5 k-mesh): 18 s on 4 vCPUs (AMD EPYC).", "Together these used 2.0 vCPU-minutes."]}}